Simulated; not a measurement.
{"formula": "YCuF6", "space_group": "R-3", "property": "lattice thermal conductivity", "of": {"temperature_K": 300}, "method": {"name": "the phonons' Boltzmann equation with three-phonon, four-phonon and isotope scattering but none by spins, and wave-like tunnelling between branches, on forces from r²SCAN", "program": "The DFT code, phono3py 4.13 and FourPhonon 1.3, with our own scripts for the force constants", "known_error": "In our test of r²SCAN near 300 K on 44 crystals that are bonded in three dimensions, it lay typically 13% above single crystals' measured values and 50% above polycrystals', and one in ten was off by a factor of 2. None of those was a metal or a magnet, or held hydrogen."}, "notes": ["The crystal is taken as perfectly ordered, and any mixing of its elements on one kind of site, as in a solid solution, would usually lower the conductivity, and greatly if their masses differ widely.", "The conductivity is a mean over directions, for the perfect lattice as it is at 0 K, whether or not that survives to this temperature.", "The force constants were fitted to the forces in 84 randomly displaced supercells, with Born charges found by perturbation theory with PBEsol+U, on the crystal as relaxed in that, with a U of 7 eV on Cu.", "The strongest bonds set the cubic forces' share, which says little of a loosely held atom.", "The carriers' medians are weighted by the heat that each mode carries, and that of the free path needn't be the product of the other two. These medians follow whichever modes still carry the heat, so more scattering can raise them.", "Branches are counted from the lowest at each wavevector.", "The phonons' mesh has 1,089 wavevectors, and a listed mode's share of the heat is that of all its equivalent wavevectors together. The modes nearest Γ also stand for the longer waves that the mesh misses, so their shares, and those of the lowest frequencies, depend on the mesh.", "Tunnelling between branches is in the conductivity, and is left out of the shares of the heat and of the medians.", "The heat capacity and the diffusivity too are the vibrations' alone.", "Wavevectors q are in the reciprocal axes of the conventional cell.", "The remaining notes are on the crystal's structure and ground state.", "r²SCAN can choose the wrong magnetic order, or give one to a crystal that really has none."], "caution": "The crystal's structure or ground state is in some doubt; see the notes after the results.", "structure": {"cell": {"a": 5.182, "c": 14.184}, "sites": [["Y", "3a", 0, 0, 0], ["Cu", "3b", 0, 0, 0.5], ["F", "18f", 0.0155, 0.3022, 0.5775]], "relaxed_in": "r²SCAN", "starting_structure": "a calculated one from the Alexandria database"}, "values": {"conductivity_W_per_m_K": 2.9, "conductivity_by_axis_W_per_m_K": {"a": 2.4, "b": 2.4, "c": 3.8}, "isotopically_pure_conductivity_W_per_m_K": 2.9, "conductivity_in_100_nm_grains_W_per_m_K": 2.1, "conductivity_by_axis_within_one_100_nm_grain_W_per_m_K": {"a": 1.9, "b": 1.9, "c": 2.7}, "frequency_below_which_heat_is_carried_in_100_nm_grains_cm-1": {"50%": 48, "90%": 245}, "percent_of_heat_by_the_lowest_three_branches_in_100_nm_grains": 77, "lattice_thermal_diffusivity_mm2_per_s": 1.1, "isochoric_heat_capacity_MJ_per_m3_K": 2.54, "heat_carriers": {"median_free_path_nm": 25, "median_speed_km_per_s": 2.9, "median_lifetime_ps": 8.2, "percent_of_heat_capacity_that_carries_half_the_heat": 0.57}, "frequency_below_which_heat_is_carried_cm-1": {"50%": 38, "90%": 186}, "percent_of_heat_by_frequency_cm-1": {"0 to 50": 64, "50 to 100": 20, "100 to 150": 4, "150 to 200": 3, "200 to 250": 2, "250 to 300": 2, "over 300": 5}, "percent_of_heat_by_branch": {"1": 28, "2": 39, "3": 17, "4": 1, "5": 1, "6": 2, "7 to 24": 13}, "modes_that_carry_the_most_heat": [{"branch": 2, "at": "q = (1/11, 0, 0)", "equivalent_wavevectors": 6, "frequency_cm-1": 20, "speed_km_per_s": 4.1, "lifetime_ps": 39, "percent_of_heat": 8.8}, {"branch": 2, "at": "q = (0, 1/11, 1/3)", "equivalent_wavevectors": 6, "frequency_cm-1": 25, "speed_km_per_s": 3.6, "lifetime_ps": 38, "percent_of_heat": 6.7}, {"branch": 3, "at": "q = (1/11, 0, 0)", "equivalent_wavevectors": 6, "frequency_cm-1": 27, "speed_km_per_s": 4.6, "lifetime_ps": 22, "percent_of_heat": 6.4}, {"branch": 1, "at": "q = (1/11, 0, 0)", "equivalent_wavevectors": 6, "frequency_cm-1": 14, "speed_km_per_s": 3.2, "lifetime_ps": 30, "percent_of_heat": 4.1}, {"branch": 2, "at": "q = (1/11, 0, 1/3)", "equivalent_wavevectors": 6, "frequency_cm-1": 37, "speed_km_per_s": 4.1, "lifetime_ps": 9.8, "percent_of_heat": 2.2}, {"branch": 3, "at": "q = (0, 0, 1/3)", "equivalent_wavevectors": 2, "frequency_cm-1": 34, "speed_km_per_s": 4.2, "lifetime_ps": 19, "percent_of_heat": 2.0}, {"branch": 2, "at": "q = (1/11, 1/11, 1/3)", "equivalent_wavevectors": 6, "frequency_cm-1": 29, "speed_km_per_s": 3.3, "lifetime_ps": 15, "percent_of_heat": 1.7}, {"branch": 1, "at": "q = (0, 1/11, 1/3)", "equivalent_wavevectors": 6, "frequency_cm-1": 18, "speed_km_per_s": 2.3, "lifetime_ps": 22, "percent_of_heat": 1.6}], "heat_capacity_weighted_anharmonic_linewidth_percent_of_frequency": 3.7, "cubic_forces_at_classical_thermal_displacements_percent_of_harmonic": 20, "four_phonon_percent_of_heat_carrying_phonons_scattering": 15, "tunnelling_percent_of_conductivity": 11}, "ground_state": {"method": "r²SCAN", "program": "dft", "energy_above_hull_meV_per_atom": 58, "magnetic_order": "antiferromagnetic"}, "notes_on_the_results": {"notes": ["The forces are those of the antiferromagnetic state that was calculated, at 0 K. Its spins then have less symmetry than the crystal, so the fit averages the force constants over their domains, and misses the harmonic forces by 0.2%. Heat that the spins carry is left out, and so is their scattering of phonons. That scattering would lower the lattice's part, above all where the spins are disordered. In our test at 300 K, MnF₂, MnO and MnTe, and NiO and Fe₂O₃ with a U, came out at 0.7 to 1.4 times their measured conductivities, but Cr₂O₃ at 3.4 times.", "The conductivity would be 17% higher without four-phonon scattering, and unchanged in the relaxation-time approximation.", "Our own correction for the longest sound waves, which phono3py's mesh samples poorly, gives 14% of the conductivity.", "The grains' walls are taken to scatter every phonon. The conductivity in grains includes 0.30 W/(m K) of tunnelling, which was calculated again with the walls' scattering added to the modes' widths. The values by axis within one grain include tunnelling.", "Tunnelling isn't calculated again for the mean values without four-phonon scattering and with one isotope of each element, but is held at 0.30 W/(m K).", "By the fitted force constants, the lowest optical mode at Γ is 124 cm⁻¹, with 100% of its kinetic energy on F; and the lowest mode of the waves that double the cell, at q = (0, 1/2, 1), is 46 cm⁻¹, moving the atoms mostly perpendicular to c, with 38% of its kinetic energy on F, 35% on Y and 26% on Cu. A mode can be low because its atoms are heavy, so these shares needn't show which atom is held most loosely.", "A separate calculation of its harmonic spectrum, by frozen waves, found no imaginary mode at its own wavevectors.", "The remaining notes are on the crystal's structure and ground state.", "Without a U, the gap in r²SCAN of a compound with moments on an open d shell can be several times too narrow."]}, "run_times": {"this_property": ["Drawing of randomly displaced supercells: 2 s on 4 vCPUs (AMD EPYC).", "r²SCAN single point, 88 runs (spin-polarised): from 9 s (48 atoms, 6 k-points) to 43 s (80 atoms, 6 k-points) on 16 vCPUs (AMD EPYC), summing to 28 min.", "PBEsol+U single point (16 atoms, 48 k-points, spin-polarised): 19 s on 4 vCPUs (AMD EPYC).", "PBEsol+U single point (16 atoms, 168 k-points, spin-polarised): 15 s on 16 vCPUs (AMD EPYC).", "PBEsol+U relaxation (16 atoms, 48 k-points, spin-polarised, 6 steps): 13 s on 16 vCPUs (AMD EPYC).", "PBEsol+U single point with band energies, 2 runs (16 atoms, 168 k-points, spin-polarised): 26 s (bands at 132 k-points) and 26 s (bands at 68 k-points) on 16 vCPUs (AMD EPYC).", "PBEsol+U DFPT permittivity and Born charges with their ground state (16 atoms, 75 k-points, further k-points of its own for the field's response, spin-polarised): 77 s on 16 vCPUs (AMD EPYC).", "phono3py and FourPhonon, phonon Boltzmann transport with three-phonon scattering and randomly sampled four-phonon processes, after a fit of force constants to given forces (8 atoms, 1,089 three-phonon q-points): 4.4 min on 16 vCPUs (AMD EPYC).", "Together these used 9.3 vCPU-hours."]}}